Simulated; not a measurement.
{"formula": "MgF2", "space_group": "Pbcn", "property": "relaxed structure and formation energy", "method": {"name": "r²SCAN", "program": "dft", "known_error": "On oxides and halides in our tests, it missed measured formation enthalpies by 0.07 eV per atom and volumes by 1% on average. Its competing phases and elements may have used one too. Put on one zero, their energies agreed within 0.13 meV per atom in nine of ten, but about one magnetic run in fifty ended in another state."}, "notes": ["A learned potential took the relaxation's first steps, and DFT finished it. No distortion of lower symmetry was looked for, except any that an order of spins or orbitals brings, so the crystal may be unstable against one.", "The hull is built from a list of measured and predicted phases of these elements, in the same method. Most of those were relaxed by a learned potential and then loosely by DFT, which in a few left the potential's cell as it was.", "The formation energy is relative to hcp Mg and F₂ molecules.", "The gap of a halide in r²SCAN is typically 25 to 35% too narrow, by our tests."], "values": {"formation_energy_eV_per_atom": -3.828, "energy_above_hull_meV_per_atom": 7, "cohesive_energy_eV_per_atom": 4.98, "band_gap_eV": 8.27, "gap_is_direct": true, "least_direct_gap_eV": 8.27, "density_g_per_cm3": 3.22, "volume_Å3_per_atom": 10.7, "magnetic_order": "none", "dimensions_of_bonding": 3, "is_polar": false, "nearest_neighbours_Å": {"Mg–F": 1.96}, "neighbours": {"Mg": "6 F (2 at 1.96, 2 at 1.99 and 2 at 2.02 Å) [MgF₆ octahedron, angles 81 to 100°]", "F": "3 Mg (1 at 1.96, 1 at 1.99 and 1 at 2.02 Å)"}, "shortest_distances_of_other_pairs_Å": {"Mg–Mg": 3.06}, "lowest_mixture_of_other_formulas": [{"formula": "F2", "space_group": "C2/c", "share_of_atoms": 0.667, "formation_energy_eV_per_atom": -0.048, "structure_is_from": "the Materials Project"}, {"formula": "Mg", "share_of_atoms": 0.333}], "energy_above_that_mixture_meV_per_atom": -3796}, "measured": ["Measured on MgF2 (P42/mnm): band gap 12.4 eV (reflectance).", "Measured on MgF2 (P42/mnm): band gap 12.0 eV.", "Measured on MgF2 (P42/mnm): cohesive energy 4.91 eV per atom (heats of formation).", "Measured on MgF2 (P42/mnm): cohesive energy 336.82 kcal/mol (single crystal, atomization enthalpy at 298.15 K).", "Measured on MgF2 (tetragonal, P42/mnm): density 3.177 g/cm³ (single crystal, 298 K).", "Measured on MgF2 (P42/mnm): density 3.17 g/cm³ (ceramic, hot-pressed).", "Measured on MgF2 (P42/mnm): density 3.18 g/cm³ (Irtran-1).", "Measured on MgF2 (sellaite, P42/mnm): formation enthalpy -1124.2 kJ/mol (298.15 K).", "Measured on MgF2 (P42/mnm): formation enthalpy -263.8 kcal/mol (298 K).", "Measured on MgF2 (P42/mnm): formation enthalpy -1124 kJ/mol, or -3.883 eV/atom (quoted CODATA key value).", "Measured on MgF2 (P42/mnm): optical gap 11.8 eV (single crystal, approximate one-photon absorption edge).", "Measured on MgF2 (P42/mnm): optical gap 11.8 eV (single crystal).", "Measured on MgF2 (P42/mnm): volume 10.87 Å³/atom (diffraction).", "Measured on MgF2 (P42/mnm): volume 10.73 Å³/atom (diffraction)."], "structure": {"cell": {"a": 4.582, "b": 5.554, "c": 5.045}, "sites": [["Mg", "4c", 0, 0.1565, 0.25], ["F", "8d", 0.2297, 0.1151, 0.5822]], "relaxed_in": "r²SCAN", "before_relaxation": {"source": "a calculated one from the Materials Cloud three-dimensional crystals database, as copied in the data set Massive Atomic Diversity", "space_group": "Pbcn", "cell": {"a": 4.609, "b": 5.568, "c": 5.067}, "sites": [["Mg", "4c", 0, 0.1575, 0.25], ["F", "8d", 0.2288, 0.1148, 0.5821]]}}, "notes_on_the_results": {"notes": ["Through its 6 F, Mg shares edges with 2 Mg, and corners with 8 Mg (Mg–F–Mg 128 to 129°).", "The crystal lies 7 meV per atom above another structure of this formula, one from the Materials Project in space group P4_2/mnm. That structure has a formation energy of −3.835 eV per atom and 10.8 Å³ per atom, and is listed with 6 atoms in its primitive cell. On its own mesh of k-points, that structure's gap is 8.1 eV in r²SCAN.", "The relaxed crystal is itself among the listed phases, one built by analogy with a form of ZnF₂.", "No moments survive from a start with parallel spins.", "The band gap is direct, at Γ."]}, "run_times": {"relaxation_and_ground_state": ["r²SCAN single point, 2 runs (12 atoms): 7 s (300 k-points) and 10 s (72 k-points, spin-polarised) on 4 vCPUs.", "r²SCAN relaxation (12 atoms, 72 k-points, 5 steps): 11 s on 4 vCPUs (Intel Xeon Platinum 8488C).", "r²SCAN single point with band energies, 2 runs (12 atoms, 72 k-points): 5 s (bands at 4 k-points) and 18 s (bands at 114 k-points) on 4 vCPUs (Intel Xeon).", "Together these used 3.4 vCPU-minutes."]}}